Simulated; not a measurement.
{"formula": "C2H7NaO4S2", "space_group": "Pna2_1", "property": "Bader charges", "method": {"name": "r²SCAN+rVV10, with Bader's analysis of the density", "program": "our DFT code", "known_error": "In our tests on over 100 crystals, our DFT code's and VASP's mean charges of an element differed by 0.01 e in the median, and by about 0.3 e at most, in perchlorates, where our DFT code's match a calculation with all the electrons."}, "notes": ["Sites are numbered by element in the order of the structure's list, and are given only where an element's atoms differ by 0.05 e or more.", "A Bader charge is not an oxidation state: in a salt it's usually smaller, and in an alloy it also counts how the atoms share the space.", "Our own script averages the atoms' charges, and gives any maximum of the density on a bond between two like atoms of a non-metal or metalloid to those atoms.", "The remaining notes are on the crystal's structure and ground state.", "The gap in r²SCAN+rVV10 is typically 20 to 30% too narrow, by our tests."], "structure": {"cell": {"a": 23.352, "b": 4.898, "c": 6.035}, "sites": [["Na", "4a", 0.2353, 0.1773, 0], ["H", "4a", 0.0131, 0.9232, -0.007], ["H", "4a", 0.0791, 1.0012, 0.7186], ["H", "4a", 0.0845, 0.2277, 0.3367], ["H", "4a", 0.0804, 0.3285, 0.8399], ["H", "4a", 0.0948, 0.546, 0.4724], ["H", "4a", 0.1699, 0.7152, 0.8771], ["H", "4a", 0.1692, 0.7169, 0.1312], ["C", "4a", 0.0686, 0.2155, 0.6907], ["C", "4a", 0.0996, 0.3252, 0.4888], ["O", "4a", 0.164, 0.8344, 0.0035], ["O", "4a", 0.1825, 0.9664, 0.5026], ["O", "4a", 0.1958, 0.3957, 0.7019], ["O", "4a", 0.1983, 0.3933, 0.3015], ["S", "4a", 0.0088, 0.747, 0.1641], ["S", "4a", 0.1743, 0.261, 0.5]], "relaxed_in": "r²SCAN+rVV10", "starting_structure": "a measured one from the Crystallography Open Database"}, "values": {"mean_charges_e": {"Na": 0.9, "H": 0.22, "C": -0.1, "O": -1.38, "S": 1.66}, "charges_of_unlike_sites_e": {"H1": 0.0, "H2": 0.07, "H3": 0.08, "H4": 0.07, "H5": 0.08, "H6": 0.61, "H7": 0.61, "C1": -0.07, "C2": -0.13, "O1": -1.23, "O2": -1.42, "O3": -1.44, "O4": -1.44, "S1": -0.02, "S2": 3.35}, "mean_basin_volumes_Å3": {"Na": 8.1, "H": 5.6, "C": 8.9, "O": 17.9, "S": 17.5}}, "ground_state": {"method": "r²SCAN+rVV10", "program": "our DFT code", "energy_above_hull_meV_per_atom": 94, "magnetic_order": "none"}, "run_times": {"this_property": ["Our DFT code, r²SCAN+rVV10 single point with Bader charges (64 atoms, 60 k-points): 55 s on 16 vCPUs (AMD EPYC)."]}}